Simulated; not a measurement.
{"formula": "HoRu2P2", "space_group": "I4/mmm", "property": "orbital make-up of the electronic states", "method": {"name": "r²SCAN, with Löwdin's projections of the states", "program": "our DFT code", "known_error": "In our tests on 61 crystals, our DFT code and VASP agreed within 0.05 eV on a centre and 1 point on a share nine times in ten, but another choice of orbitals often changes a share by 10 to 60% of itself, and typically moves a centre by 0.1 eV, or by 0.3 for an early metal's d and 0.7 for a metal's p."}, "notes": ["Our DFT code projects the states on free atoms' orbitals, made orthogonal by Löwdin's method, and our own script averages over energy, so counts and shares are approximate.", "A shell's centre is the mean energy of the middle 80% of its filled states, over all its element's atoms, and its marks are the means around their 10% and 90% points. Its count includes its share of the bonds, so a formally empty shell has one too.", "Energies are from the Fermi level, and states are counted down to −12 eV, or −17 for Ho 5d and P 3p. A shell may have gaps between its marks, so its centre is a mean and needn't be a level. Weight in a distant band can pull a mark far out, and the centre too.", "Densities of states are of both spins, and are converged to about 5%, except beside narrow peaks and in dips. Those at the Fermi level are averaged over about 0.1 eV, so beside a steep edge they take in its tail.", "The rest of the states lies in shells that aren't named, such as most elements' outer s, or in no orbital, as between the atoms. Most metals' empty p shells aren't projected on, so their neighbours' counts and shares take in part of that weight.", "The d shell of Ho is wide enough to take in part of the neighbours' states, so its weight in the filled states and at the Fermi level can be too high.", "The remaining notes are on the crystal's structure and ground state.", "Ho is calculated as trivalent, with its 4f electrons held in the core, so their moment and levels are left out. Its PAW file is pslibrary's, regenerated with an added f projector that was set by agreement with VASP."], "structure": {"cell": {"a": 4.026, "c": 9.482}, "sites": [["Ho", "2a", 0, 0, 0], ["Ru", "4d", 0, 0.5, 0.25], ["P", "4e", 0, 0, 0.3752]], "relaxed_in": "r²SCAN", "starting_structure": "a calculated one from the Materials Project"}, "values": {"filled_shells": {"Ho 5d": {"electrons_per_atom": 2.2, "centre_eV": -3.45, "lower_mark_eV": null, "upper_mark_eV": -0.6}, "Ru 4d": {"electrons_per_atom": 7.4, "centre_eV": -3.3, "lower_mark_eV": -6.3, "upper_mark_eV": -1.1}, "P 3p": {"electrons_per_atom": 3.4, "centre_eV": -5.61, "lower_mark_eV": -7.8, "upper_mark_eV": -2.7}}, "states_at_the_fermi_level_per_eV_per_atom": 0.36, "mean_states_per_eV_per_atom_in_ranges_from_the_fermi_level": {"−1.5 to 0 eV": 0.5, "−0.3 to 0 eV": 0.37, "0 to 0.3 eV": 0.29, "0 to 1.5 eV": 0.49}, "shares_at_the_fermi_level_percent": {"Ru 4d": 50, "Ho 5d": 23, "P 3p": 15, "the rest": 12}, "states_at_the_fermi_level_per_eV_per_atom_of_its_element": {"Ho 5d": 0.41, "Ru 4d": 0.45, "P 3p": 0.13}}, "ground_state": {"method": "r²SCAN", "program": "our DFT code", "energy_above_hull_meV_per_atom": 0, "magnetic_order_without_4f_moments": "none"}, "notes_on_the_results": {"notes": ["Part of Ho 5d lies far down, among the s bands, which pull its lower mark down to −9.8 eV, so that isn't given as a value.", "Within 1.5 eV of the Fermi level the density of states, per eV and atom and averaged over about 0.1 eV, is highest (0.89) at −1.30 eV. Within 1.5 eV of the Fermi level it is lowest (0.29) at +0.15 eV."]}, "run_times": {"this_property": ["Our DFT code, r²SCAN single point with density of states (5 atoms, 10×10×10 k-mesh, 18×18×18 k-mesh for the density of states): 26 s on 4 vCPUs (AMD EPYC)."]}}